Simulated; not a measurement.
{"formula": "Ta2Rh5Ge", "space_group": "Pbam", "property": "orbital make-up of the electronic states", "method": {"name": "r²SCAN, with Löwdin's projections of the states", "program": "our DFT code", "known_error": "In our tests on 61 crystals, our DFT code and VASP agreed within 0.05 eV on a centre and 1 point on a share nine times in ten, but another choice of orbitals often changes a share by 10 to 60% of itself, and typically moves a centre by 0.1 eV, or by 0.3 for an early metal's d and 0.7 for a metal's p."}, "notes": ["Our DFT code projects the states on free atoms' orbitals, made orthogonal by Löwdin's method, and our own script averages over energy, so counts and shares are approximate.", "A shell's centre is the mean energy of the middle 80% of its filled states, over all its element's atoms, and its marks are the means around their 10% and 90% points. Its count includes its share of the bonds, so a formally empty shell has one too.", "Energies are from the Fermi level, and states are counted down to −12 eV, or −17 for Ta 5d, Ge 4s and Ge 4p. A shell may have gaps between its marks, so its centre is a mean and needn't be a level. Weight in a distant band can pull a mark far out, and the centre too.", "Densities of states are of both spins, and are converged to about 5%, except beside narrow peaks and in dips. Those at the Fermi level are averaged over about 0.1 eV, so beside a steep edge they take in its tail.", "The rest of the states lies in shells that aren't named, such as most elements' outer s, or in no orbital, as between the atoms. Most metals' empty p shells aren't projected on, so their neighbours' counts and shares take in part of that weight.", "These states are calculated without spin–orbit coupling, which would split Ta 5d."], "structure": {"cell": {"a": 5.475, "b": 10.714, "c": 3.987}, "sites": [["Ta", "4g", 0.1778, 0.1425, 0], ["Rh", "2b", 0, 0, 0.5], ["Rh", "4g", 0.1892, 0.3932, 0], ["Rh", "4h", 0.0661, 0.7446, 0.5], ["Ge", "2d", 0, 0.5, 0.5]], "relaxed_in": "r²SCAN", "starting_structure": "a calculated one from the Alexandria database"}, "values": {"filled_shells": {"Ta 5d": {"electrons_per_atom": 3.7, "centre_eV": -4.23, "lower_mark_eV": -6.4, "upper_mark_eV": -1.6}, "Rh 4d": {"electrons_per_atom": 8.3, "centre_eV": -3.75, "lower_mark_eV": -6.0, "upper_mark_eV": -1.7}, "Ge 4s": {"electrons_per_atom": 1.3, "centre_eV": -10.62, "lower_mark_eV": -11.4, "upper_mark_eV": -5.0}, "Ge 4p": {"electrons_per_atom": 2.9, "centre_eV": -5.13, "lower_mark_eV": -7.2, "upper_mark_eV": -2.0}}, "states_at_the_fermi_level_per_eV_per_atom": 0.66, "mean_states_per_eV_per_atom_in_ranges_from_the_fermi_level": {"−1.5 to 0 eV": 0.35, "−0.3 to 0 eV": 0.36, "0 to 0.3 eV": 0.73, "0 to 1.5 eV": 1.11}, "shares_at_the_fermi_level_percent": {"Rh 4d": 48, "Ta 5d": 35, "Ge 4p": 5, "Ge 4s": 2, "the rest": 11}, "states_at_the_fermi_level_per_eV_per_atom_of_its_element": {"Ta 5d": 0.91, "Rh 4d": 0.5, "Ge 4s": 0.079, "Ge 4p": 0.26}}, "ground_state": {"method": "r²SCAN", "program": "our DFT code", "energy_above_hull_meV_per_atom": 13, "magnetic_order": "none"}, "notes_on_the_results": {"notes": ["Within 1.5 eV of the Fermi level the density of states, per eV and atom and averaged over about 0.1 eV, is highest (1.39) at +0.45 eV. Within 1.5 eV of the Fermi level it is lowest (0.072) at −0.45 eV."]}, "run_times": {"this_property": ["Our DFT code, r²SCAN single point with density of states (16 atoms, 252 k-points, 1,224-point k-mesh for the density of states): 71 s on 16 vCPUs (Intel Xeon)."]}}